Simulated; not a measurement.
{"formula": "Ni6GaAl", "space_group": "P4/mmm", "property": "Bader charges", "method": {"name": "r²SCAN, with Bader's analysis of the density", "program": "our DFT code", "known_error": "In our tests on over 100 crystals, our DFT code's and VASP's mean charges of an element differed by 0.01 e in the median, and by about 0.3 e at most, in perchlorates, where our DFT code's match a calculation with all the electrons."}, "notes": ["Sites are numbered by element in the order of the structure's list, and are given only where an element's atoms differ by 0.05 e or more.", "A Bader charge is not an oxidation state: in a salt it's usually smaller, and in an alloy it also counts how the atoms share the space.", "Our own script averages the atoms' charges, and gives any maximum of the density on a bond between two like atoms of a non-metal or metalloid to those atoms.", "Electrons between the atoms, as in an electride, count as an atom's unless the density has a maximum there.", "The remaining notes are on the crystal's structure and ground state.", "r²SCAN can give a metal moments that are too large, or that the real one lacks, and can choose the wrong order."], "values": {"mean_charges_e": {"Ni": -0.42, "Ga": 0.46, "Al": 2.06}, "charges_of_unlike_sites_e": {"Ni1": -0.17, "Ni2": -0.65, "Ni3": -0.42}, "mean_basin_volumes_Å3": {"Ni": 12.1, "Ga": 10.9, "Al": 5.0}}, "structure": {"cell": {"a": 3.532, "c": 7.068}, "sites": [["Ni", "1a", 0, 0, 0], ["Ni", "1b", 0, 0, 0.5], ["Ni", "4i", 0, 0.5, 0.2508], ["Ga", "1c", 0.5, 0.5, 0], ["Al", "1d", 0.5, 0.5, 0.5]], "relaxed_in": "r²SCAN", "starting_structure": "a calculated one from the Materials Project"}, "ground_state": {"method": "r²SCAN", "program": "our DFT code", "energy_above_hull_meV_per_atom": 0, "magnetic_order": "ferromagnetic"}, "run_times": {"this_property": ["Our DFT code, r²SCAN single point with Bader charges (8 atoms, 968 k-points, spin-polarised): 63 s on 4 vCPUs (AMD EPYC)."]}}